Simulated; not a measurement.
{"formula": "Ga5As3Se3", "space_group": "Pmm2", "property": "effective masses", "method": {"name": "r²SCAN+rVV10 without spin–orbit coupling or phonons, as the bare bands' conductivity masses, averaged over each edge's carriers at 300 K", "program": "The DFT code and BoltzTraP2 26.3.1", "known_error": "In our tests against HSE06 with spin–orbit coupling, r²SCAN's mean masses were 8% off for the electrons of 12 semiconductors and 13% off for the holes of nine, which were mostly too light."}, "notes": ["A carrier's mass is the harmonic mean over directions.", "The distance to the next band is the least at one k-point, among the states within 0.1 eV of the edge.", "Values are capped at 50 mₑ. A heavier mass is only rough, and the interpolation's noise can make it far too light.", "Coordinates of k are in the reciprocal axes of the conventional cell."], "caution": "The crystal's structure or ground state is in some doubt; see the notes after the results.", "values": {"electron_mass_mₑ": 0.12, "electron_masses_by_direction_mₑ": {"along a": 0.11, "along b": 0.13, "along c": 0.14}, "electron_density_of_states_mass_mₑ": 0.12, "effective_density_of_conduction_states_at_300_K_per_cm3": 1e+18, "conduction_bottom_at": "Γ", "distance_to_the_next_conduction_band_eV": 0.74, "hole_mass_mₑ": 0.86, "hole_masses_by_direction_mₑ": {"along a": 0.33, "along c": 2.2, "along b": "over 50"}, "hole_density_of_states_mass_mₑ": 2.0, "effective_density_of_valence_states_at_300_K_per_cm3": 7e+19, "valence_top_at": "zone-boundary point k = (0, 0.5, 0)", "distance_to_the_next_valence_band_eV": 0.37}, "structure": {"cell": {"a": 3.932, "b": 11.768, "c": 5.62}, "sites": [["Ga", "1a", 0, 0, 0], ["Ga", "2g", 0, 0.3419, 0.0079], ["Ga", "2h", 0.5, 0.1695, 0.5033], ["As", "1c", 0.5, 0, 0.2541], ["As", "2g", 0, 0.1718, 0.7573], ["Se", "1b", 0, 0.5, 0.7553], ["Se", "2h", 0.5, 0.3454, 0.2768]], "relaxed_in": "r²SCAN+rVV10", "starting_structure": "a calculated one, made by putting other elements into a structure from the Materials Project or the Crystallography Open Database and relaxing it with the learned potential PET-OMat"}, "ground_state": {"method": "r²SCAN+rVV10", "program": "dft", "energy_above_hull_meV_per_atom": 7, "magnetic_order": "none"}, "notes_on_the_results": {"notes": ["The valence band comes within 0.02 eV of its top at Γ too.", "Holes, whose edge lies at the zone-boundary point k = (0, 0.5, 0): 0.33 mₑ along a, 2.18 along c and over 310 along b, with a harmonic mean of 0.86. Their band comes within 0.02 eV of that edge at Γ, where the gap counts as direct. Their density-of-states mass, with all bands and valleys, is 1.99 mₑ. At the edge's own wavevector, the next band lies 0.40 eV lower. Among the states within 0.1 eV of the edge, that vertical distance falls to about 0.37 eV.", "The remaining notes are on the crystal's structure and ground state.", "At its size, the gap in r²SCAN+rVV10 is typically 20 to 40% too narrow, by our tests, and can be under half the real one."]}, "run_times": {"this_property": ["r²SCAN+rVV10 single point with band energies, 6 runs (11 atoms, 100 k-points): from 13 s (bands at 50 k-points) to 35 s (bands at 320 k-points) on 16 vCPUs (AMD EPYC), summing to 2.6 min.", "r²SCAN+rVV10 single point with band energies (11 atoms, 100 k-points, bands at 1 k-point): 27 s on 4 vCPUs (AMD EPYC).", "BoltzTraP2, band interpolation and Boltzmann transport (11 atoms, 3 bands, 651 irreducible k-points): 16 s on 4 vCPUs (Intel Xeon).", "Together these used 44 vCPU-minutes."]}}